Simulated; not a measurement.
{"formula": "Li3NpN3", "space_group": "Pm-3m", "property": "electric field gradients and quadrupole couplings", "method": {"name": "r²SCAN", "program": "dft", "known_error": "In our tests on 74 crystals, none a known magnet or with a U, 83 quadrupole couplings lay typically 10% from the measured ones, but small ones can be far off, and in four salts with nearly degenerate d orbitals Fe's Mössbauer splittings were mostly 1.6 to 3 times too large."}, "notes": ["The gradients are for atoms at rest. Vzz is the tensor's principal value of largest size. A coupling is the size of eQVzz/h, for the isotope's tabulated quadrupole moment Q (Stone, IAEA, INDC(NDS)-0833, 2021).", "Spin–orbit coupling is left out, which can move the gradients at and beside Np. In our tests it moved some heavy elements' by next to nothing, and Bi's in Bi₂Se₃ by over half.", "The gradients are those of the magnetic state, whose order, uneven filling of the orbitals or slight distortion can give a site a gradient or an asymmetry that the structure's symmetry forbids. Where it makes a site's atoms differ, the largest is given. An NQR line leaves out the hyperfine field of that order, which would split it.", "The remaining notes are on the crystal's structure and ground state.", "A partly filled 5f shell has several states in r²SCAN, and a calculation can end in one that is up to 0.1 eV per atom above the lowest, with another gap and another ranking of the magnetic orders.", "The ground state's moments on neptunium are the spins alone, without the orbital moments that spin–orbit coupling brings. The real moments on neptunium, and their order, may be quite different, or they may vanish.", "r²SCAN puts the filled 5f levels of neptunium too high and the empty ones too low, so the real gap may be much wider than r²SCAN's.", "With spin–orbit coupling a gap in r²SCAN is usually too narrow, so it needn't be nearer the real one than the gap without.", "r²SCAN can choose the wrong magnetic order, or give one to a crystal that really has none."], "structure": {"cell": {"a": 4.314}, "sites": [["Li", "3c", 0, 0.5, 0.5], ["Np", "1a", 0, 0, 0], ["N", "3d", 0.5, 0, 0]], "relaxed_in": "r²SCAN", "starting_structure": "a guess, made by putting other elements into another crystal's structure, and relaxing or resizing it with learned potentials"}, "values": {"sites": {"Li": {"Vzz_1e21_V_per_m2": 0.44, "asymmetry": 0.0, "isotope": "7Li", "quadrupole_coupling_size_MHz": 0.429, "highest_NQR_line_MHz": 0.215}, "Np": {"Vzz_1e21_V_per_m2": 0.0}, "N": {"Vzz_1e21_V_per_m2": -0.44, "asymmetry": 0.0, "Vzz_axis": "along ⟨100⟩ (towards a neighbouring Np)", "isotope": "14N", "quadrupole_coupling_size_MHz": 0.217, "highest_NQR_line_MHz": 0.163}}}, "ground_state": {"method": "r²SCAN", "program": "dft", "energy_above_hull_meV_per_atom": 0, "magnetic_order": "antiferromagnetic"}, "notes_on_the_results": {"notes": ["Among the atoms of N, Vzz lies along 3 different directions.", "By Löwdin's projections, N's p orbital along the axis of Vzz holds 1.28 electrons, and the two across it 1.45 each on average. These counts move charge from anions to cations, so they compare only between sites with like neighbours, and to about 0.03 electron. In our tests an imbalance of under 0.2 electron followed the gradient poorly."]}, "run_times": {"this_property": ["r²SCAN single point with electric field gradients (14 atoms, 6×6×6 k-mesh, spin-polarised): 22 s on 4 vCPUs (Intel Xeon).", "r²SCAN single point (14 atoms, 6×6×6 k-mesh, spin-polarised): 26 s on 4 vCPUs (Intel Xeon).", "Together these used 3.2 vCPU-minutes."]}}